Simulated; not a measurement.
{"formula": "Cr2GeC", "space_group": "P6_3/mmc", "property": "relaxed structure and ground state", "method": {"name": "vdW-DF-cx", "program": "VASP 6.6.1", "in_general": "The crystal is relaxed with density functional theory in VASP, a plane-wave PAW code, using vdW-DF-cx, a nonlocal van der Waals functional, with spin. DFT starts from a learned potential's guess (PET-MAD or PET-OMat) where that lies near the starting structure, and from the starting structure too where the guess goes far. A few collinear magnetic orders are tried wherever a moment survives, and the relaxation keeps the starting symmetry unless such an order lowers it. All this is at 0 K, for perfectly ordered crystals, without zero-point energy, spin–orbit coupling or a Hubbard U. VASP gives the energies, forces and stresses, and our own optimiser moves the atoms and the cell, with the stress corrected for the finite cutoff.", "caveats": ["This functional's exchange is a GGA's, which makes a magnetic insulator's gap far too narrow, or closes it. In our test rev-vdW-DF2 gave NiCl₂ 1.0 eV, where HSE06 gave 4.2."]}, "notes": ["This functional's exchange is a GGA's, which makes a magnetic insulator's gap far too narrow, or closes it. In our test rev-vdW-DF2 gave NiCl₂ 1.0 eV, where HSE06 gave 4.2."], "structure": {"cell": {"a": 2.918, "c": 11.879}, "sites": [["Cr", "4f", "1/3", "2/3", 0.5863], ["Ge", "2c", "1/3", "2/3", 0.25], ["C", "2a", 0, 0, 0]], "relaxed_in": "vdW-DF-cx", "starting_structure": "a calculated one from the Materials Project", "before_relaxation": {"space_group": "P6_3/mmc", "cell": {"a": 2.982, "c": 12.217}, "sites": [["Cr", "4f", "1/3", "2/3", 0.5888], ["Ge", "2c", "1/3", "2/3", 0.25], ["C", "2a", 0, 0, 0]]}}, "values": {"volume_Å3_per_atom": 10.95, "density_g_per_cm3": 7.15, "formation_energy_eV_per_atom": -0.161, "band_gap_eV": 0.0, "magnetic_order": "antiferromagnetic", "net_spin_moment_μB_per_formula_unit": 0.0, "largest_atomic_spin_moment_μB": 0.6}, "notes_on_the_results": {"notes": ["Relaxed Cr₂GeC: space group P6_3/mmc, 8 atoms in the primitive cell, 10.95 Å³ per atom, 7.15 g/cm³", "Neighbours: Cr has 3 C at 1.97 Å, 3 Ge at 2.57 Å and 9 Cr (3 at 2.65 and 6 at 2.92 Å). Ge has 6 Cr at 2.57 Å and 6 Ge at 2.92 Å [anticuboctahedron]. C has 6 Cr at 1.97 Å [CCr₆ octahedron, angles 85 to 95°].", "Formation energy: −0.161 eV per atom, from antiferromagnetic bcc Cr (space group Im-3m), Ge (space group Fd-3m) and graphite (space group P6_3/mmc).", "Magnetism: antiferromagnetic, with no net moment. Spins are opposed in 2/3 of the Cr–Cr pairs at 2.65 Å and in 2/3 at 2.92 Å. The spins form alternating (110) layers, 1.5 Å apart. The moments within atomic spheres, whose radii are about 0.4 of each atom's shortest bond and so grow with it, are Cr ±0.60 μB. DFT often gives a metal weak moments that the real one lacks, so these may not be real.", "This is the lowest state found from 16 collinear starts. On the structure relaxed from parallel spins, rougher runs with fewer k-points give the states these energies in meV per Cr, by the share of Cr–Cr pairs that are opposed: this order (2/3 at 2.65 Å), −5.0; all at 2.65 Å (0.5 μB on Cr), −2.0; 1/3 at 2.65 Å (0.3 μB on Cr), −0.5; no moments, 0. With each relaxed and with the full k-points, this state lies 6.2 meV per Cr below the state without moments.", "Band gap (vdW-DF-cx): none, so it is a metal. The density of states at the Fermi level, averaged over about 0.1 eV, is 0.67 per eV per atom."]}, "run_times": {"this_calculation": ["VASP, vdW-DF-cx single point, 16 runs (8 atoms): from 23 s (363 k-points, light settings) to 11 min (363 k-points, spin-polarised, light settings) on 16 vCPUs, summing to 30 min.", "VASP, vdW-DF-cx single point, 6 runs (16 atoms, spin-polarised): from 3.1 min (216 k-points, light settings) to 5.5 min (392 k-points) on 32 vCPUs, summing to 27 min.", "The learned potential PET-OMat, finite-difference Hessian to precondition DFT's relaxation, 11 runs: from 7 s (8 atoms) to 10 s (16 atoms) on 4 vCPUs (Intel Xeon), summing to 95 s.", "VASP, vdW-DF-cx relaxation, 9 runs (8 atoms): from 3.0 min (300 k-points, 4 steps) to 16 min (300 k-points, spin-polarised, 5 steps) on 16 vCPUs, summing to 71 min.", "VASP, vdW-DF-cx relaxation, 2 runs (16 atoms, spin-polarised, 3 steps): 9.6 min (120 k-points) and 14 min (392 k-points) on 32 vCPUs.", "VASP, vdW-DF-cx single point with band energies (16 atoms, 392 k-points, bands at 149 k-points, spin-polarised): 12 min on 32 vCPUs (AMD EPYC).", "Together these used 60 vCPU-hours."]}}